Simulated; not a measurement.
{"material": "amorphous Zr₀.₇Ta₀.₃O₂.₁₅ on SiGe₃", "family": "amorphous insulators on silicon, germanium and other cubic channels", "design": {"channel": "SiGe3", "host": "Zr", "guest": "Ta", "share": 0.3, "nitrogen": 0}, "what": "one periodic stack of amorphous Zr₀.₇Ta₀.₃O₂.₁₅ and SiGe₃(001), with two interfaces", "formula": "Ta12Zr28Ge64O102Si24", "method": "A stack is periodic, with two abrupt interfaces on SiGe₃(001), and has no native oxide, interlayer, hydrogen or fixed charge. The insulator has just enough extra anions to take the electrons of the faces' cut bonds. The channel is an unstrained, ordered cell of eight atoms, and not a random alloy. The insulator was melted and quenched between the faces by the learned potential PET-MAD, with every mass set to 25 u, under restraints that keep the channel whole, its back bonds free of anions, the anions apart and the film unpolarised. Then r²SCAN relaxed it for up to about eight steps at one k-point, with the channel's inner planes held, and lined up the two sides by the potentials at their atoms. The insulator's edges are medians over 6 cells of the glass alone, which PET-MAD quenched and r²SCAN relaxed. They are from PBE0 with 1/ε∞ of exact exchange, in one snapshot of PET-MAD's zero-point and 300 K vibrations. The channel's edges are HSE06's at r²SCAN's lattice, with the valence edge raised as spin–orbit coupling raises r²SCAN's. The code is our DFT code, but for the channel's lattice and spin–orbit shift and the glass's ε∞, which are VASP's.", "check_against_measurements": {"summary": "This method failed its check, against internal photoemission from one group on 12 channels and photoemission from seven groups on silicon. Between channels, a change in the insulator's conduction edge over the channel's valence edge was 0.68 eV off (root mean square), where 0.5 was allowed and predicting no change gives 0.70. A change of insulator was 0.69 eV off for electrons, against 0.64, and 0.87 for holes, against 0.92. Without silica, both were about twice as far off as predicting no change. Against internal photoemission, the conduction edges of insulators other than silica lay 0.5 eV too low on silicon, on average, and 0.5 eV too high on germanium. Barriers for holes were 0.7 eV too high on average, and Al₂O₃'s and HfO₂'s on silicon 0.9 to 2.3 eV too high. Nine of the alloy channels weren't compared, SiGe among them. The channel's gap, which the barrier for electrons subtracts, is unchecked, as are the density, the permittivity and the bonds.", "properties": {}}, "caveats": ["The potential feels no long-range field, and it sets where the ions near the interface end up, and so the interface's dipole. Melting eight pairs again in r²SCAN moved their mean barriers by up to 0.7 eV, and the standard errors leave that out.", "A stack has a gap if r²SCAN gives it over 0.3 eV at its one k-point. The others are averaged in, and the mean is unsound if they are the majority.", "By our own rule, a cell is partly crystallised if its cations' strongest Bragg peak is over half a perfect crystal's. Glassy ones have 0.15 to 0.4 of it, and some lie between.", "The hybrid's gaps of these glasses can miss those of real films by about 2 eV either way. Silica's is 9.9 eV against a measured 8.9 (Afanas'ev and Stesmans, 2000)."], "this_stack": {"electron_barrier_ev": 1.899, "hole_barrier_ev": 2.9, "r2scan_gap_at_one_k_point_ev": 1.193}, "mean_of_all_stacks": {"electron_barrier_ev": 1.738, "hole_barrier_ev": 3.062, "percent_with_a_gap": 90.0}, "partly_crystallised": false, "strongest_bragg_peak_of_the_cations": 0.481, "mean_atom_of_the_channel_faces": {"bonds_to_insulator_anions": 2.0, "bonds_to_insulator_cations": 0.0, "bonds_along_the_face": 0.0, "share_with_under_four_bonds": 0.0}, "largest_force_left_ev_angstrom": 0.233, "quench_ps": 14.1, "structure_from_learned_potential": {"lattice_angstrom": [[11.229, 0.0, 0.0], [0.0, 11.229, 0.0], [0.0, 0.0, 31.901]], "sites_fractional": [["Ge", 0.977, 0.982, 0.4412], ["Ge", 0.2642, 0.2804, 0.4395], ["Ge", 0.0085, 0.5365, 0.4421], ["Ge", 0.2227, 0.75, 0.4508], ["Ge", 0.532, 0.0252, 0.4343], ["Ge", 0.7394, 0.2402, 0.4335], ["Ge", 0.5023, 0.4804, 0.4338], ["Ge", 0.7662, 0.7796, 0.428], ["Ge", 0.3681, 0.1263, 0.3972], ["Ge", 0.371, 0.6357, 0.4031], ["Ge", 0.8793, 0.123, 0.3942], ["Ge", 0.8783, 0.6301, 0.3912], ["Si", 0.1239, 0.3924, 0.3981], ["Si", 0.1257, 0.879, 0.3984], ["Si", 0.632, 0.3746, 0.3883], ["Si", 0.6286, 0.8889, 0.388], ["Si", 0.2477, 0.9987, 0.3541], ["Si", 0.252, 0.5078, 0.3547], ["Si", 0.7557, 0.0066, 0.349], ["Si", 0.7536, 0.503, 0.3503], ["Ge", 0.0068, 0.2569, 0.3542], ["Ge", 0.0078, 0.7568, 0.3514], ["Ge", 0.4977, 0.2479, 0.3512], ["Ge", 0.4982, 0.7512, 0.3537], ["Ge", 0.1264, 0.1236, 0.308], ["Ge", 0.3736, 0.3764, 0.308], ["Ge", 0.1264, 0.6236, 0.308], ["Ge", 0.3736, 0.8764, 0.308], ["Ge", 0.6264, 0.1236, 0.308], ["Ge", 0.8736, 0.3764, 0.308], ["Ge", 0.6264, 0.6236, 0.308], ["Ge", 0.8736, 0.8764, 0.308], ["Ge", 0.0014, 0.9986, 0.263], ["Ge", 0.2486, 0.2514, 0.263], ["Ge", 0.0014, 0.4986, 0.263], ["Ge", 0.2486, 0.7514, 0.263], ["Ge", 0.5014, 0.9986, 0.263], ["Ge", 0.7486, 0.2514, 0.263], ["Ge", 0.5014, 0.4986, 0.263], ["Ge", 0.7486, 0.7514, 0.263], ["Ge", 0.3736, 0.1236, 0.219], ["Ge", 0.3736, 0.6236, 0.219], ["Ge", 0.8736, 0.1236, 0.219], ["Ge", 0.8736, 0.6236, 0.219], ["Si", 0.1264, 0.3764, 0.219], ["Si", 0.1264, 0.8764, 0.219], ["Si", 0.6264, 0.3764, 0.219], ["Si", 0.6264, 0.8764, 0.219], ["Si", 0.2486, 0.9986, 0.176], ["Si", 0.2486, 0.4986, 0.176], ["Si", 0.7486, 0.9986, 0.176], ["Si", 0.7486, 0.4986, 0.176], ["Ge", 0.0014, 0.2514, 0.176], ["Ge", 0.0014, 0.7514, 0.176], ["Ge", 0.5014, 0.2514, 0.176], ["Ge", 0.5014, 0.7514, 0.176], ["Ge", 0.1264, 0.1236, 0.132], ["Ge", 0.3736, 0.3764, 0.132], ["Ge", 0.1264, 0.6236, 0.132], ["Ge", 0.3736, 0.8764, 0.132], ["Ge", 0.6264, 0.1236, 0.132], ["Ge", 0.8736, 0.3764, 0.132], ["Ge", 0.6264, 0.6236, 0.132], ["Ge", 0.8736, 0.8764, 0.132], ["Ge", 0.0031, 0.9998, 0.0851], ["Ge", 0.247, 0.2504, 0.0868], ["Ge", 0.9989, 0.5036, 0.0869], ["Ge", 0.2495, 0.7486, 0.0864], ["Ge", 0.5064, 0.9998, 0.0849], ["Ge", 0.7537, 0.2446, 0.086], ["Ge", 0.5046, 0.5004, 0.0871], ["Ge", 0.7469, 0.7535, 0.0846], ["Ge", 0.3735, 0.1248, 0.0429], ["Ge", 0.3766, 0.6223, 0.0424], ["Ge", 0.8825, 0.1259, 0.0382], ["Ge", 0.8627, 0.6139, 0.0413], ["Si", 0.1283, 0.3842, 0.0449], ["Si", 0.1268, 0.8718, 0.0421], ["Si", 0.6359, 0.3791, 0.0456], ["Si", 0.6411, 0.8904, 0.0375], ["Si", 0.2718, 0.9764, 0.0029], ["Si", 0.2714, 0.476, 0.0015], ["Si", 0.7942, 0.9842, 0.9902], ["Si", 0.7656, 0.4688, 0.9956], ["Ge", 0.994, 0.2818, 0.9977], ["Ge", 0.9784, 0.756, 0.0008], ["Ge", 0.4867, 0.2799, 0.0055], ["Ge", 0.4939, 0.7682, 0.0017], ["O", 0.8696, 0.2047, 0.8397], ["Ta", 0.5397, 0.8089, 0.6085], ["O", 0.4592, 0.7738, 0.7133], ["O", 0.3454, 0.5017, 0.5207], ["Zr", 0.679, 0.2717, 0.8274], ["O", 0.0192, 0.5388, 0.6602], ["Zr", 0.6736, 0.8519, 0.8357], ["Zr", 0.3171, 0.8808, 0.6875], ["Zr", 0.1719, 0.1404, 0.9123], ["O", 0.4483, 0.1985, 0.5133], ["O", 0.3887, 0.7549, 0.7906], ["O", 0.6504, 0.8135, 0.5636], ["O", 0.6926, 0.7192, 0.471], ["O", 0.2449, 0.821, 0.4992], ["Zr", 0.5768, 0.5896, 0.9125], ["O", 0.019, 0.8881, 0.7208], ["Ta", 0.7298, 0.5846, 0.6823], ["O", 0.361, 0.4144, 0.813], ["O", 0.7865, 0.0457, 0.9444], ["Ta", 0.9471, 0.9125, 0.5985], ["O", 0.3789, 0.2986, 0.7209], ["O", 0.2004, 0.2493, 0.4881], ["O", 0.8178, 0.4383, 0.6949], ["O", 0.2389, 0.6947, 0.5766], ["Zr", 0.1502, 0.1115, 0.6362], ["O", 0.0428, 0.0581, 0.7831], ["Zr", 0.3559, 0.9209, 0.8209], ["Zr", 0.3552, 0.6132, 0.8361], ["Zr", 0.9466, 0.061, 0.7128], ["O", 0.6062, 0.6041, 0.7229], ["O", 0.6938, 0.1798, 0.8858], ["O", 0.4194, 0.5479, 0.8903], ["Ta", 0.4674, 0.0443, 0.5341], ["O", 0.6514, 0.1682, 0.7786], ["Zr", 0.4462, 0.6191, 0.6761], ["Zr", 0.8034, 0.4239, 0.5221], ["O", 0.5043, 0.0075, 0.9333], ["O", 0.8764, 0.5789, 0.8374], ["O", 0.3743, 0.3837, 0.9882], ["O", 0.5098, 0.2434, 0.8469], ["O", 0.32, 0.5152, 0.6447], ["O", 0.7662, 0.2599, 0.6262], ["O", 0.0051, 0.6876, 0.9493], ["Zr", 0.4303, 0.3218, 0.6576], ["O", 0.9068, 0.3875, 0.5722], ["O", 0.1991, 0.7432, 0.6929], ["Zr", 0.5159, 0.1634, 0.9082], ["O", 0.3362, 0.2266, 0.9011], ["O", 0.9168, 0.5184, 0.4861], ["O", 0.2073, 0.5219, 0.9582], ["O", 0.6163, 0.6796, 0.6437], ["O", 0.0247, 0.049, 0.4873], ["Zr", 0.1351, 0.1288, 0.5281], ["Ta", 0.2868, 0.4313, 0.7568], ["O", 0.1851, 0.8772, 0.8269], ["O", 0.0072, 0.4089, 0.7905], ["O", 0.2525, 0.9635, 0.6334], ["O", 0.7228, 0.4212, 0.7936], ["O", 0.2348, 0.0182, 0.9563], ["Ta", 0.1485, 0.6447, 0.9238], ["O", 0.8696, 0.8715, 0.4577], ["O", 0.9949, 0.5898, 0.7422], ["O", 0.505, 0.9607, 0.4845], ["Ta", 0.7141, 0.5589, 0.8265], ["O", 0.8234, 0.9933, 0.757], ["O", 0.6318, 0.1365, 0.4516], ["O", 0.4399, 0.4016, 0.586], ["O", 0.9125, 0.8124, 0.5519], ["O", 0.5895, 0.8865, 0.7721], ["O", 0.7715, 0.522, 0.6252], ["Zr", 0.0334, 0.5962, 0.8055], ["O", 0.5529, 0.4663, 0.6571], ["O", 0.8738, 0.3817, 0.9795], ["O", 0.0827, 0.24, 0.9544], ["O", 0.8787, 0.869, 0.9837], ["O", 0.2351, 0.7725, 0.9362], ["O", 0.735, 0.5809, 0.5481], ["Zr", 0.7672, 0.7416, 0.5273], ["O", 0.3959, 0.3661, 0.4526], ["O", 0.5884, 0.9333, 0.6413], ["O", 0.3722, 0.7732, 0.868], ["O", 0.3877, 0.5377, 0.7291], ["Ta", 0.0943, 0.9005, 0.7784], ["O", 0.093, 0.9636, 0.5711], ["O", 0.9755, 0.7928, 0.6364], ["O", 0.1459, 0.2231, 0.8538], ["O", 0.6403, 0.3756, 0.5513], ["O", 0.3049, 0.0052, 0.8783], ["O", 0.1007, 0.1973, 0.5819], ["Zr", 0.2476, 0.8633, 0.5615], ["O", 0.1498, 0.6105, 0.8661], ["Zr", 0.0241, 0.2338, 0.8043], ["Zr", 0.0262, 0.7106, 0.6906], ["Ta", 0.3148, 0.5441, 0.5757], ["Ta", 0.843, 0.0853, 0.8877], ["O", 0.3944, 0.7685, 0.6403], ["Zr", 0.2944, 0.1313, 0.738], ["Zr", 0.3275, 0.2486, 0.8353], ["O", 0.007, 0.311, 0.6585], ["O", 0.8293, 0.7011, 0.6951], ["Zr", 0.6777, 0.0943, 0.6274], ["O", 0.5267, 0.5935, 0.8087], ["O", 0.1448, 0.112, 0.7023], ["O", 0.9523, 0.2331, 0.7413], ["O", 0.3578, 0.0995, 0.7988], ["O", 0.6586, 0.4629, 0.8717], ["O", 0.7992, 0.2936, 0.4801], ["O", 0.7602, 0.0788, 0.687], ["Zr", 0.4742, 0.3713, 0.5204], ["O", 0.8079, 0.0006, 0.5971], ["O", 0.2492, 0.9306, 0.7512], ["Zr", 0.1558, 0.4261, 0.6448], ["O", 0.8079, 0.9512, 0.8574], ["O", 0.4096, 0.0353, 0.7063], ["O", 0.6823, 0.5306, 0.9609], ["O", 0.5338, 0.195, 0.6461], ["O", 0.2602, 0.2669, 0.644], ["O", 0.2142, 0.565, 0.7885], ["O", 0.7048, 0.7116, 0.7919], ["O", 0.1178, 0.6358, 0.4619], ["Zr", 0.6684, 0.0341, 0.7403], ["Zr", 0.9811, 0.412, 0.7244], ["O", 0.5307, 0.9333, 0.8507], ["O", 0.0047, 0.0711, 0.8976], ["O", 0.4806, 0.6309, 0.5817], ["O", 0.5094, 0.7369, 0.947], ["O", 0.5818, 0.4717, 0.4814], ["O", 0.3765, 0.8785, 0.9914], ["O", 0.2912, 0.0446, 0.539], ["O", 0.4284, 0.8922, 0.5687], ["O", 0.6624, 0.7013, 0.8723], ["Ta", 0.5391, 0.7191, 0.7643], ["Zr", 0.6051, 0.5078, 0.5941], ["O", 0.1631, 0.4225, 0.714], ["Zr", 0.379, 0.8874, 0.9181], ["O", 0.5571, 0.2572, 0.9574], ["O", 0.2111, 0.2711, 0.778], ["O", 0.5901, 0.081, 0.5692], ["Ta", 0.8721, 0.3786, 0.6295], ["O", 0.174, 0.457, 0.5842], ["O", 0.9883, 0.0377, 0.6481], ["O", 0.0034, 0.7676, 0.7956]]}, "structure_after_r2scan": {"lattice_angstrom": [[11.229, 0.0, 0.0], [0.0, 11.229, 0.0], [0.0, 0.0, 31.901]], "sites_fractional": [["Ge", 0.9746, 0.9768, 0.4411], ["Ge", 0.2573, 0.2715, 0.4404], ["Ge", 0.9942, 0.5351, 0.446], ["Ge", 0.2142, 0.7431, 0.4513], ["Ge", 0.5274, 0.024, 0.434], ["Ge", 0.7326, 0.2338, 0.4317], ["Ge", 0.495, 0.4727, 0.4354], ["Ge", 0.7609, 0.778, 0.4296], ["Ge", 0.3629, 0.1223, 0.3975], ["Ge", 0.3669, 0.6309, 0.4055], ["Ge", 0.876, 0.1185, 0.3943], ["Ge", 0.8704, 0.6273, 0.3925], ["Si", 0.1166, 0.3897, 0.4015], ["Si", 0.1231, 0.8747, 0.399], ["Si", 0.6267, 0.3738, 0.3891], ["Si", 0.626, 0.8873, 0.3891], ["Si", 0.2451, 0.9949, 0.3534], ["Si", 0.2473, 0.5044, 0.356], ["Si", 0.753, 0.0033, 0.3487], ["Si", 0.75, 0.4997, 0.3501], ["Ge", 0.0045, 0.2551, 0.3544], ["Ge", 0.004, 0.7527, 0.3519], ["Ge", 0.4947, 0.2454, 0.3513], ["Ge", 0.4953, 0.7482, 0.3543], ["Ge", 0.1264, 0.1236, 0.308], ["Ge", 0.3736, 0.3764, 0.308], ["Ge", 0.1264, 0.6236, 0.308], ["Ge", 0.3736, 0.8764, 0.308], ["Ge", 0.6264, 0.1236, 0.308], ["Ge", 0.8736, 0.3764, 0.308], ["Ge", 0.6264, 0.6236, 0.308], ["Ge", 0.8736, 0.8764, 0.308], ["Ge", 0.0014, 0.9986, 0.263], ["Ge", 0.2486, 0.2514, 0.263], ["Ge", 0.0014, 0.4986, 0.263], ["Ge", 0.2486, 0.7514, 0.263], ["Ge", 0.5014, 0.9986, 0.263], ["Ge", 0.7486, 0.2514, 0.263], ["Ge", 0.5014, 0.4986, 0.263], ["Ge", 0.7486, 0.7514, 0.263], ["Ge", 0.3736, 0.1236, 0.219], ["Ge", 0.3736, 0.6236, 0.219], ["Ge", 0.8736, 0.1236, 0.219], ["Ge", 0.8736, 0.6236, 0.219], ["Si", 0.1264, 0.3764, 0.219], ["Si", 0.1264, 0.8764, 0.219], ["Si", 0.6264, 0.3764, 0.219], ["Si", 0.6264, 0.8764, 0.219], ["Si", 0.2486, 0.9986, 0.176], ["Si", 0.2486, 0.4986, 0.176], ["Si", 0.7486, 0.9986, 0.176], ["Si", 0.7486, 0.4986, 0.176], ["Ge", 0.0014, 0.2514, 0.176], ["Ge", 0.0014, 0.7514, 0.176], ["Ge", 0.5014, 0.2514, 0.176], ["Ge", 0.5014, 0.7514, 0.176], ["Ge", 0.1264, 0.1236, 0.132], ["Ge", 0.3736, 0.3764, 0.132], ["Ge", 0.1264, 0.6236, 0.132], ["Ge", 0.3736, 0.8764, 0.132], ["Ge", 0.6264, 0.1236, 0.132], ["Ge", 0.8736, 0.3764, 0.132], ["Ge", 0.6264, 0.6236, 0.132], ["Ge", 0.8736, 0.8764, 0.132], ["Ge", 0.0009, 0.0005, 0.0854], ["Ge", 0.247, 0.2491, 0.0873], ["Ge", 0.9979, 0.5041, 0.0883], ["Ge", 0.2486, 0.7493, 0.0868], ["Ge", 0.5029, 0.0007, 0.0855], ["Ge", 0.7517, 0.2455, 0.0861], ["Ge", 0.5049, 0.4979, 0.0876], ["Ge", 0.7458, 0.7536, 0.0857], ["Ge", 0.3687, 0.1214, 0.0419], ["Ge", 0.3752, 0.6195, 0.0438], ["Ge", 0.8772, 0.1243, 0.0379], ["Ge", 0.8613, 0.6134, 0.043], ["Si", 0.1255, 0.3834, 0.0467], ["Si", 0.1234, 0.8711, 0.0423], ["Si", 0.6298, 0.374, 0.0443], ["Si", 0.6355, 0.8873, 0.0389], ["Si", 0.2657, 0.973, 0.0018], ["Si", 0.2707, 0.4728, 0.0041], ["Si", 0.7863, 0.9761, 0.993], ["Si", 0.7605, 0.4729, 0.9977], ["Ge", 0.9871, 0.2867, 0.0006], ["Ge", 0.9771, 0.7526, 0.0024], ["Ge", 0.4831, 0.2712, 0.0034], ["Ge", 0.4888, 0.7663, 0.004], ["O", 0.8602, 0.1641, 0.8367], ["Ta", 0.5319, 0.773, 0.6055], ["O", 0.4423, 0.7358, 0.7144], ["O", 0.3317, 0.4738, 0.5217], ["Zr", 0.6708, 0.2274, 0.8233], ["O", 0.0148, 0.5064, 0.6639], ["Zr", 0.6978, 0.8389, 0.8236], ["Zr", 0.3086, 0.8499, 0.6862], ["Zr", 0.1568, 0.1485, 0.9169], ["O", 0.4418, 0.1748, 0.5149], ["O", 0.3692, 0.7137, 0.7939], ["O", 0.654, 0.7749, 0.5652], ["O", 0.6922, 0.7139, 0.4732], ["O", 0.2367, 0.813, 0.5001], ["Zr", 0.5801, 0.5932, 0.9119], ["O", 0.9978, 0.8489, 0.7266], ["Ta", 0.7188, 0.5458, 0.6828], ["O", 0.3537, 0.3734, 0.8134], ["O", 0.7697, 0.0303, 0.9467], ["Ta", 0.9398, 0.882, 0.6026], ["O", 0.3801, 0.273, 0.7182], ["O", 0.2011, 0.2337, 0.49], ["O", 0.8104, 0.4005, 0.6959], ["O", 0.2314, 0.6705, 0.5751], ["Zr", 0.1386, 0.0742, 0.6365], ["O", 0.0218, 0.0127, 0.7828], ["Zr", 0.3915, 0.893, 0.8209], ["Zr", 0.3473, 0.5807, 0.8396], ["Zr", 0.9082, 0.0039, 0.7221], ["O", 0.5942, 0.5675, 0.7224], ["O", 0.6853, 0.1497, 0.8842], ["O", 0.4206, 0.5352, 0.8931], ["Ta", 0.4592, 0.0189, 0.5339], ["O", 0.6291, 0.1385, 0.7724], ["Zr", 0.4386, 0.5868, 0.6761], ["Zr", 0.7979, 0.3999, 0.5238], ["O", 0.5099, 0.9826, 0.9399], ["O", 0.8697, 0.5539, 0.8352], ["O", 0.3686, 0.3773, 0.9899], ["O", 0.5046, 0.2142, 0.846], ["O", 0.311, 0.4845, 0.645], ["O", 0.7583, 0.2143, 0.6302], ["O", 0.0008, 0.6825, 0.9512], ["Zr", 0.4212, 0.2915, 0.6526], ["O", 0.8949, 0.3488, 0.5738], ["O", 0.1857, 0.7225, 0.6917], ["Zr", 0.5062, 0.1291, 0.9066], ["O", 0.3233, 0.2119, 0.9012], ["O", 0.8991, 0.5266, 0.4914], ["O", 0.2069, 0.5262, 0.9621], ["O", 0.609, 0.6432, 0.643], ["O", 0.021, 0.0374, 0.4888], ["Zr", 0.1321, 0.1137, 0.5294], ["Ta", 0.2845, 0.395, 0.7575], ["O", 0.2035, 0.8929, 0.8291], ["O", 0.0014, 0.3647, 0.7903], ["O", 0.2526, 0.9292, 0.6304], ["O", 0.7092, 0.3872, 0.7984], ["O", 0.2299, 0.0166, 0.9548], ["Ta", 0.1432, 0.6384, 0.9249], ["O", 0.87, 0.8653, 0.4576], ["O", 0.983, 0.5521, 0.7445], ["O", 0.4984, 0.9483, 0.4824], ["Ta", 0.705, 0.5337, 0.8282], ["O", 0.7717, 0.9336, 0.7676], ["O", 0.6228, 0.1371, 0.4532], ["O", 0.4315, 0.373, 0.5856], ["O", 0.9122, 0.7852, 0.5548], ["O", 0.5475, 0.8477, 0.7748], ["O", 0.7612, 0.4797, 0.6262], ["Zr", 0.0304, 0.5542, 0.8058], ["O", 0.5445, 0.4324, 0.6568], ["O", 0.8689, 0.3854, 0.982], ["O", 0.079, 0.2578, 0.9563], ["O", 0.8757, 0.8649, 0.9868], ["O", 0.2274, 0.7708, 0.9326], ["O", 0.7269, 0.5509, 0.5513], ["Zr", 0.7754, 0.705, 0.5277], ["O", 0.3945, 0.3503, 0.4529], ["O", 0.5754, 0.8945, 0.6411], ["O", 0.3924, 0.7597, 0.8693], ["O", 0.3789, 0.5125, 0.7321], ["Ta", 0.1149, 0.8714, 0.7812], ["O", 0.0838, 0.9437, 0.5769], ["O", 0.964, 0.7589, 0.6397], ["O", 0.1378, 0.185, 0.8528], ["O", 0.6338, 0.3468, 0.5504], ["O", 0.3637, 0.0021, 0.8762], ["O", 0.0926, 0.1744, 0.5838], ["Zr", 0.2399, 0.8424, 0.5639], ["O", 0.1534, 0.5876, 0.8687], ["Zr", 0.0169, 0.1895, 0.8036], ["Zr", 0.0135, 0.6776, 0.6937], ["Ta", 0.303, 0.5191, 0.5762], ["Ta", 0.8332, 0.0578, 0.8898], ["O", 0.3878, 0.7338, 0.6404], ["Zr", 0.3146, 0.1065, 0.7359], ["Zr", 0.323, 0.2042, 0.835], ["O", 0.9994, 0.2785, 0.6601], ["O", 0.8184, 0.6618, 0.6963], ["Zr", 0.6621, 0.0532, 0.6286], ["O", 0.5159, 0.5543, 0.8106], ["O", 0.1844, 0.0609, 0.6984], ["O", 0.9439, 0.1858, 0.7403], ["O", 0.3734, 0.0656, 0.7957], ["O", 0.6579, 0.4582, 0.8776], ["O", 0.8034, 0.2876, 0.4769], ["O", 0.7384, 0.0243, 0.6921], ["Zr", 0.4663, 0.3484, 0.5191], ["O", 0.7997, 0.9664, 0.6011], ["O", 0.2559, 0.8946, 0.7493], ["Zr", 0.1469, 0.3936, 0.6455], ["O", 0.8227, 0.9152, 0.8624], ["O", 0.443, 0.997, 0.712], ["O", 0.6823, 0.5391, 0.9627], ["O", 0.5199, 0.1579, 0.6453], ["O", 0.2504, 0.2371, 0.6433], ["O", 0.2067, 0.5195, 0.7907], ["O", 0.6881, 0.6777, 0.7875], ["O", 0.1049, 0.6345, 0.4642], ["Zr", 0.6165, 0.9959, 0.7382], ["Zr", 0.9745, 0.372, 0.7248], ["O", 0.5671, 0.9285, 0.8461], ["O", 0.9904, 0.0725, 0.9061], ["O", 0.4717, 0.6013, 0.5812], ["O", 0.5039, 0.731, 0.9496], ["O", 0.5716, 0.4611, 0.4837], ["O", 0.3642, 0.8684, 0.9925], ["O", 0.2851, 0.024, 0.5433], ["O", 0.4241, 0.8596, 0.5664], ["O", 0.6638, 0.6889, 0.8671], ["Ta", 0.5188, 0.6746, 0.7655], ["Zr", 0.5969, 0.4785, 0.5938], ["O", 0.1569, 0.3851, 0.7157], ["Zr", 0.3846, 0.8712, 0.9196], ["O", 0.5387, 0.2366, 0.9543], ["O", 0.2133, 0.2254, 0.7764], ["O", 0.5832, 0.0471, 0.5697], ["Ta", 0.8601, 0.3364, 0.6311], ["O", 0.1613, 0.4349, 0.5854], ["O", 0.9816, 0.002, 0.6553], ["O", 0.0458, 0.7283, 0.7988]]}, "definitions": "The barrier for holes is the channel's valence edge less the insulator's, and that for electrons is the insulator's conduction edge less the channel's. By our own rule, the glass's valence edge passes over one filled level for every 20 anions, which in oxides usually puts it 0.2 to 0.7 eV under the highest, and with nitrogen can put it further. Its conduction edge passes over up to as many empty levels that are spread over fewer than ten atoms.", "run_times": ["r²SCAN and HSE06 on the channel's crystal in our DFT code (8 atoms): 227 s on 16 vCPUs (AMD EPYC).", "melt, quench and vibrations of the glass with PET-MAD, 6 runs (104 atoms): 2,234 to 3,612 s each on 4 vCPUs (AMD EPYC).", "r²SCAN relaxation of the glass in our DFT code, 6 runs (104 atoms): 154 to 640 s each on 16 vCPUs (AMD EPYC, Intel Xeon).", "levels of the glass in our DFT code, once with HSE06 and twice with dielectric-dependent PBE0, 6 runs (104 atoms): 223 to 588 s each on 16 vCPUs (AMD EPYC, Intel Xeon).", "melt and quench of the insulator on the channel with PET-MAD, 10 runs (230 atoms): 1,165 to 2,558 s each on 16 vCPUs (AMD EPYC).", "r²SCAN relaxation of the stack in our DFT code, 10 runs (230 atoms): 184 to 433 s each on 16 vCPUs (AMD EPYC)."]}